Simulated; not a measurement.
{"formula": "MnFe2ZnC", "space_group": "P4/mmm", "property": "altermagnetism and spin splitting", "method": {"name": "r²SCAN", "program": "dft", "known_error": "Its classing of a given order agreed with a second analysis for all 137 antiferromagnets in our tests, so it is as sure as the calculated order and structure."}, "notes": ["The remaining notes are on the crystal's structure and ground state.", "r²SCAN puts the magnetic metals Cr, Fe and Co too low in energy beside many of their compounds, so one that has been made can seem unstable, most of all where that element is among its competing phases.", "r²SCAN can give a metal moments that are too large, or that the real one lacks, and can choose the wrong order."], "caution": "The crystal's structure or ground state is in some doubt; see the notes after the results.", "values": {"is_altermagnet": false, "largest_spin_moment_within_a_sphere_μB": 2.96}, "structure": {"cell": {"a": 3.806, "c": 3.993}, "sites": [["Mn", "1a", 0, 0, 0], ["Fe", "2e", 0, 0.5, 0.5], ["Zn", "1c", 0.5, 0.5, 0], ["C", "1b", 0, 0, 0.5]], "relaxed_in": "r²SCAN", "starting_structure": "a calculated one from the Alexandria database"}, "ground_state": {"method": "r²SCAN", "program": "dft", "energy_above_hull_meV_per_atom": 89, "magnetic_order": "antiferromagnetic"}, "notes_on_the_results": {"notes": ["In the calculated order, spins are opposed in 1/4 of the Fe–Fe pairs at 2.69 Å and in 1/4 of the Fe–Mn pairs at 2.76 Å. The real crystal's pattern can be another.", "It isn't an altermagnet, since a translation takes one spin's atoms to the other's, which makes the two spins' bands the same at every k-point. None of the orders that were searched is one.", "The remaining notes are on the crystal's structure and ground state.", "In its magnetic order, a distortion strains the crystal by up to 0.8% and shifts atoms by up to 0.06 Å, which is averaged out in the structure that is given."]}}